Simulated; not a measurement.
{"material": "amorphous Sr₂Y₂O₅ on 4H-SiC", "family": "amorphous insulators on GaN and silicon carbide", "design": {"channel": "4H-SiC", "host": "Y", "guest": "Sr", "share": 0.5, "nitrogen": 0}, "what": "one periodic stack of amorphous Sr₂Y₂O₅ and 4H-SiC(0001), with two interfaces", "formula": "Sr20Y20C120H24O62Si120", "method": "Quenched from the melt with the learned potential PET-MAD, and partly relaxed in r²SCAN with the channel's inner planes held. The barriers use this stack's line-up, HSE06 edges for the channel, and dielectric-dependent PBE0 edges for the vibrating glass. The channel is two mirrored halves, whose backs are capped with hydrogen and face each other across a gap.", "check_against_measurements": {"summary": "Barriers for holes were compared with 18 photoemission values from three groups, mostly of simple oxides on GaN. A change of insulator within one group's values was 0.63 eV off, against 1.03 eV for predicting no change, but among the metal oxides alone it was hardly better than predicting no change. Barriers for electrons failed the same check (1.6 eV off, no better than no change), and oxynitrides, the interface's own dipole and the other properties are unchecked.", "properties": {"barrier for holes": {"bar": "missed, with an error in a change of 0.63 eV, where 0.5 was allowed and predicting no change gives 1.03", "least_change_taken_as_resolved": "0.65 eV"}}, "failed": {"barrier for electrons": "an error in a change of 1.63 eV, against a bar of 0.50 and 1.60 for predicting no change"}}, "known_limit": "Against 12 measured cases on GaN and SiC, ten of this method's conduction edges were within about 0.8 eV, as often high as low. MgO's was about 3 eV too low, and that of an oxide of Al and Ti 1.5 eV too high. So a change in the barrier for electrons between insulators was no better than predicting none.", "caveats": ["By our own rule, a cell is partly crystallised if its cations' strongest Bragg peak is over half a perfect crystal's. Glassy ones have 0.15 to 0.4 of it, and some lie between.", "The hybrid's gaps of these glasses can miss those of real films by about 2 eV either way. Silica's is 9.9 eV against a measured 8.9 (Afanas'ev and Stesmans, 2000), and MgO's barriers on GaN are 2.3 eV for holes and 0.1 for electrons, against a measured 1.2 and 2.8 (Supardan and colleagues, 2019)."], "quench_ps": 13.8, "partly_crystallised": false, "strongest_bragg_peak_of_the_cations": 0.303, "barriers_ev": {"electrons": -0.647, "holes": 2.618}, "r2scan_gap_at_one_k_point_ev": 1.165, "largest_force_left_ev_angstrom": 0.166, "structure_from_learned_potential": {"lattice_angstrom": [[9.228, 5.328, 0.0], [-9.228, 5.328, 0.0], [0.0, 0.0, 48.688]], "sites_fractional": [["Si", 0.0089, 0.5005, 0.5633], ["Si", 0.1603, 0.8285, 0.5649], ["Si", 0.004, 0.009, 0.5635], ["Si", 0.1704, 0.3368, 0.5627], ["Si", 0.3447, 0.6771, 0.564], ["Si", 0.3353, 0.1634, 0.5637], ["Si", 0.5018, 0.5031, 0.5644], ["Si", 0.6768, 0.8359, 0.5631], ["Si", 0.5022, 0.0024, 0.5649], ["Si", 0.6697, 0.3381, 0.5631], ["Si", 0.835, 0.6708, 0.5623], ["Si", 0.828, 0.1671, 0.5624], ["C", 0.172, 0.669, 0.5508], ["C", 0.3324, 0.9958, 0.5514], ["C", 0.1721, 0.1704, 0.5503], ["C", 0.3366, 0.5053, 0.5507], ["C", 0.5095, 0.8406, 0.5506], ["C", 0.501, 0.3347, 0.5509], ["C", 0.6673, 0.6661, 0.5498], ["C", 0.837, 0.0045, 0.5497], ["C", 0.6636, 0.1692, 0.55], ["C", 0.8397, 0.5034, 0.5508], ["C", 0.0008, 0.8386, 0.5504], ["C", 0.0008, 0.3321, 0.55], ["Si", 0.1677, 0.6672, 0.5117], ["Si", 0.333, 0.9988, 0.512], ["Si", 0.1676, 0.1671, 0.5114], ["Si", 0.334, 0.5012, 0.5116], ["Si", 0.5017, 0.8349, 0.5116], ["Si", 0.4999, 0.3335, 0.5117], ["Si", 0.6663, 0.6663, 0.5112], ["Si", 0.8339, 0.0006, 0.5112], ["Si", 0.6654, 0.1667, 0.5113], ["Si", 0.8345, 0.5005, 0.5115], ["Si", 0.0003, 0.8346, 0.5115], ["Si", 0.0001, 0.3331, 0.5112], ["C", 0.1667, 0.5, 0.4983], ["C", 0.3333, 0.8333, 0.4983], ["C", 0.1667, 1.0, 0.4983], ["C", 0.3333, 0.3333, 0.4983], ["C", 0.5, 0.6667, 0.4983], ["C", 0.5, 0.1667, 0.4983], ["C", 0.6667, 0.5, 0.4983], ["C", 0.8333, 0.8333, 0.4983], ["C", 0.6667, 1.0, 0.4983], ["C", 0.8333, 0.3333, 0.4983], ["C", 0.0, 0.6667, 0.4983], ["C", 0.0, 0.1667, 0.4983], ["Si", 0.1667, 0.5, 0.4594], ["Si", 0.3333, 0.8333, 0.4594], ["Si", 0.1667, 1.0, 0.4594], ["Si", 0.3333, 0.3333, 0.4594], ["Si", 0.5, 0.6667, 0.4594], ["Si", 0.5, 0.1667, 0.4594], ["Si", 0.6667, 0.5, 0.4594], ["Si", 0.8333, 0.8333, 0.4594], ["Si", 0.6667, 1.0, 0.4594], ["Si", 0.8333, 0.3333, 0.4594], ["Si", 0.0, 0.6667, 0.4594], ["Si", 0.0, 0.1667, 0.4594], ["C", 0.1667, 0.6667, 0.4465], ["C", 0.3333, 0.0, 0.4465], ["C", 0.1667, 0.1667, 0.4465], ["C", 0.3333, 0.5, 0.4465], ["C", 0.5, 0.8333, 0.4465], ["C", 0.5, 0.3333, 0.4465], ["C", 0.6667, 0.6667, 0.4465], ["C", 0.8333, 0.0, 0.4465], ["C", 0.6667, 0.1667, 0.4465], ["C", 0.8333, 0.5, 0.4465], ["C", 0.0, 0.8333, 0.4465], ["C", 0.0, 0.3333, 0.4465], ["Si", 0.1667, 0.6667, 0.4077], ["Si", 0.3333, 0.0, 0.4077], ["Si", 0.1667, 0.1667, 0.4077], ["Si", 0.3333, 0.5, 0.4077], ["Si", 0.5, 0.8333, 0.4077], ["Si", 0.5, 0.3333, 0.4077], ["Si", 0.6667, 0.6667, 0.4077], ["Si", 0.8333, 0.0, 0.4077], ["Si", 0.6667, 0.1667, 0.4077], ["Si", 0.8333, 0.5, 0.4077], ["Si", 0.0, 0.8333, 0.4077], ["Si", 0.0, 0.3333, 0.4077], ["C", 1.0, 0.5, 0.3949], ["C", 0.1667, 0.8333, 0.3949], ["C", 0.0, 0.0, 0.3949], ["C", 0.1667, 0.3333, 0.3949], ["C", 0.3333, 0.6667, 0.3949], ["C", 0.3333, 0.1667, 0.3949], ["C", 0.5, 0.5, 0.3949], ["C", 0.6667, 0.8333, 0.3949], ["C", 0.5, 1.0, 0.3949], ["C", 0.6667, 0.3333, 0.3949], ["C", 0.8333, 0.6667, 0.3949], ["C", 0.8333, 0.1667, 0.3949], ["Si", 1.0, 0.5, 0.356], ["Si", 0.1667, 0.8333, 0.356], ["Si", 0.0, 0.0, 0.356], ["Si", 0.1667, 0.3333, 0.356], ["Si", 0.3333, 0.6667, 0.356], ["Si", 0.3333, 0.1667, 0.356], ["Si", 0.5, 0.5, 0.356], ["Si", 0.6667, 0.8333, 0.356], ["Si", 0.5, 1.0, 0.356], ["Si", 0.6667, 0.3333, 0.356], ["Si", 0.8333, 0.6667, 0.356], ["Si", 0.8333, 0.1667, 0.356], ["C", 0.1667, 0.6667, 0.343], ["C", 0.3333, 0.0, 0.343], ["C", 0.1667, 0.1667, 0.343], ["C", 0.3333, 0.5, 0.343], ["C", 0.5, 0.8333, 0.343], ["C", 0.5, 0.3333, 0.343], ["C", 0.6667, 0.6667, 0.343], ["C", 0.8333, 0.0, 0.343], ["C", 0.6667, 0.1667, 0.343], ["C", 0.8333, 0.5, 0.343], ["C", 0.0, 0.8333, 0.343], ["C", 0.0, 0.3333, 0.343], ["H", 0.1667, 0.6667, 0.3211], ["H", 0.3333, 0.0, 0.3211], ["H", 0.1667, 0.1667, 0.3211], ["H", 0.3333, 0.5, 0.3211], ["H", 0.5, 0.8333, 0.3211], ["H", 0.5, 0.3333, 0.3211], ["H", 0.6667, 0.6667, 0.3211], ["H", 0.8333, 0.0, 0.3211], ["H", 0.6667, 0.1667, 0.3211], ["H", 0.8333, 0.5, 0.3211], ["H", 0.0, 0.8333, 0.3211], ["H", 0.0, 0.3333, 0.3211], ["Si", 0.0062, 0.5044, 0.9985], ["Si", 0.1694, 0.8348, 0.9996], ["Si", 0.9995, 0.9978, 0.0006], ["Si", 0.167, 0.3333, 0.9989], ["Si", 0.3365, 0.6707, 0.9996], ["Si", 0.3332, 0.1666, 0.0078], ["Si", 0.5002, 0.5058, 0.9995], ["Si", 0.6682, 0.8395, 0.9978], ["Si", 0.5022, 0.0112, 0.9994], ["Si", 0.6651, 0.3363, 0.9975], ["Si", 0.8341, 0.6686, 0.9989], ["Si", 0.8321, 0.1715, 0.9991], ["C", 0.1693, 0.6696, 0.0129], ["C", 0.3325, 0.0003, 0.0142], ["C", 0.1653, 0.1673, 0.0132], ["C", 0.3319, 0.5003, 0.0126], ["C", 0.5022, 0.8399, 0.0121], ["C", 0.5, 0.3364, 0.0128], ["C", 0.6678, 0.6706, 0.0121], ["C", 0.8351, 0.004, 0.0123], ["C", 0.6686, 0.1736, 0.0128], ["C", 0.8347, 0.5013, 0.0114], ["C", 0.0012, 0.8333, 0.013], ["C", 0.0025, 0.3356, 0.0122], ["Si", 0.1667, 0.6668, 0.0514], ["Si", 0.3331, 0.999, 0.0528], ["Si", 0.1656, 0.1669, 0.0526], ["Si", 0.3328, 0.5004, 0.0514], ["Si", 0.5009, 0.8347, 0.051], ["Si", 0.5012, 0.3346, 0.0522], ["Si", 0.6669, 0.6679, 0.0511], ["Si", 0.8328, 0.0001, 0.0512], ["Si", 0.6677, 0.1682, 0.0513], ["Si", 0.8338, 0.4999, 0.0507], ["Si", 0.9995, 0.8325, 0.0515], ["Si", 0.0005, 0.3342, 0.0511], ["C", 0.1667, 0.5, 0.0645], ["C", 0.3333, 0.8333, 0.0645], ["C", 0.1667, 1.0, 0.0645], ["C", 0.3333, 0.3333, 0.0645], ["C", 0.5, 0.6667, 0.0645], ["C", 0.5, 0.1667, 0.0645], ["C", 0.6667, 0.5, 0.0645], ["C", 0.8333, 0.8333, 0.0645], ["C", 0.6667, 1.0, 0.0645], ["C", 0.8333, 0.3333, 0.0645], ["C", 0.0, 0.6667, 0.0645], ["C", 0.0, 0.1667, 0.0645], ["Si", 0.1667, 0.5, 0.1034], ["Si", 0.3333, 0.8333, 0.1034], ["Si", 0.1667, 1.0, 0.1034], ["Si", 0.3333, 0.3333, 0.1034], ["Si", 0.5, 0.6667, 0.1034], ["Si", 0.5, 0.1667, 0.1034], ["Si", 0.6667, 0.5, 0.1034], ["Si", 0.8333, 0.8333, 0.1034], ["Si", 0.6667, 1.0, 0.1034], ["Si", 0.8333, 0.3333, 0.1034], ["Si", 0.0, 0.6667, 0.1034], ["Si", 0.0, 0.1667, 0.1034], ["C", 0.1667, 0.6667, 0.1164], ["C", 0.3333, 0.0, 0.1164], ["C", 0.1667, 0.1667, 0.1164], ["C", 0.3333, 0.5, 0.1164], ["C", 0.5, 0.8333, 0.1164], ["C", 0.5, 0.3333, 0.1164], ["C", 0.6667, 0.6667, 0.1164], ["C", 0.8333, 0.0, 0.1164], ["C", 0.6667, 0.1667, 0.1164], ["C", 0.8333, 0.5, 0.1164], ["C", 0.0, 0.8333, 0.1164], ["C", 0.0, 0.3333, 0.1164], ["Si", 0.1667, 0.6667, 0.1552], ["Si", 0.3333, 0.0, 0.1552], ["Si", 0.1667, 0.1667, 0.1552], ["Si", 0.3333, 0.5, 0.1552], ["Si", 0.5, 0.8333, 0.1552], ["Si", 0.5, 0.3333, 0.1552], ["Si", 0.6667, 0.6667, 0.1552], ["Si", 0.8333, 0.0, 0.1552], ["Si", 0.6667, 0.1667, 0.1552], ["Si", 0.8333, 0.5, 0.1552], ["Si", 0.0, 0.8333, 0.1552], ["Si", 0.0, 0.3333, 0.1552], ["C", 1.0, 0.5, 0.168], ["C", 0.1667, 0.8333, 0.168], ["C", 0.0, 0.0, 0.168], ["C", 0.1667, 0.3333, 0.168], ["C", 0.3333, 0.6667, 0.168], ["C", 0.3333, 0.1667, 0.168], ["C", 0.5, 0.5, 0.168], ["C", 0.6667, 0.8333, 0.168], ["C", 0.5, 1.0, 0.168], ["C", 0.6667, 0.3333, 0.168], ["C", 0.8333, 0.6667, 0.168], ["C", 0.8333, 0.1667, 0.168], ["Si", 1.0, 0.5, 0.2069], ["Si", 0.1667, 0.8333, 0.2069], ["Si", 0.0, 0.0, 0.2069], ["Si", 0.1667, 0.3333, 0.2069], ["Si", 0.3333, 0.6667, 0.2069], ["Si", 0.3333, 0.1667, 0.2069], ["Si", 0.5, 0.5, 0.2069], ["Si", 0.6667, 0.8333, 0.2069], ["Si", 0.5, 1.0, 0.2069], ["Si", 0.6667, 0.3333, 0.2069], ["Si", 0.8333, 0.6667, 0.2069], ["Si", 0.8333, 0.1667, 0.2069], ["C", 0.1667, 0.6667, 0.2198], ["C", 0.3333, 0.0, 0.2198], ["C", 0.1667, 0.1667, 0.2198], ["C", 0.3333, 0.5, 0.2198], ["C", 0.5, 0.8333, 0.2198], ["C", 0.5, 0.3333, 0.2198], ["C", 0.6667, 0.6667, 0.2198], ["C", 0.8333, 0.0, 0.2198], ["C", 0.6667, 0.1667, 0.2198], ["C", 0.8333, 0.5, 0.2198], ["C", 0.0, 0.8333, 0.2198], ["C", 0.0, 0.3333, 0.2198], ["H", 0.1667, 0.6667, 0.2418], ["H", 0.3333, 0.0, 0.2418], ["H", 0.1667, 0.1667, 0.2418], ["H", 0.3333, 0.5, 0.2418], ["H", 0.5, 0.8333, 0.2418], ["H", 0.5, 0.3333, 0.2418], ["H", 0.6667, 0.6667, 0.2418], ["H", 0.8333, 0.0, 0.2418], ["H", 0.6667, 0.1667, 0.2418], ["H", 0.8333, 0.5, 0.2418], ["H", 0.0, 0.8333, 0.2418], ["H", 0.0, 0.3333, 0.2418], ["Y", 0.7504, 0.0846, 0.6837], ["O", 0.8369, 0.3037, 0.6479], ["O", 0.6786, 0.3493, 0.5972], ["O", 0.1327, 0.8077, 0.5978], ["Y", 0.2041, 0.5099, 0.9353], ["O", 0.9613, 0.2232, 0.8311], ["Y", 0.9077, 0.0409, 0.7434], ["Y", 0.2562, 0.0887, 0.7584], ["O", 0.6478, 0.3447, 0.9647], ["O", 0.8066, 0.1638, 0.5955], ["O", 0.1403, 0.5446, 0.7874], ["O", 0.1146, 0.8693, 0.8456], ["Y", 0.4169, 0.6694, 0.8789], ["O", 0.6345, 0.2217, 0.819], ["Sr", 0.3824, 0.0123, 0.8207], ["O", 0.8133, 0.9897, 0.6471], ["Sr", 0.0826, 0.3985, 0.7448], ["O", 0.3727, 0.7036, 0.5972], ["O", 0.8816, 0.6844, 0.9069], ["O", 0.5079, 0.2255, 0.7554], ["Sr", 0.183, 0.6736, 0.8326], ["O", 0.8416, 0.6784, 0.9654], ["O", 0.2683, 0.5126, 0.8478], ["Y", 0.9484, 0.8446, 0.8733], ["O", 0.004, 0.3195, 0.9135], ["O", 0.0642, 0.966, 0.728], ["Sr", 0.6118, 0.7851, 0.8082], ["O", 0.515, 0.5398, 0.79], ["O", 0.7009, 0.8349, 0.5963], ["Sr", 0.6025, 0.5455, 0.6715], ["O", 0.0862, 0.9535, 0.6562], ["Sr", 0.7077, 0.0152, 0.862], ["O", 0.4603, 0.8421, 0.8448], ["Y", 0.7367, 0.4116, 0.733], ["O", 0.8425, 0.6469, 0.6535], ["O", 0.006, 0.0288, 0.5973], ["Sr", 0.2229, 0.5529, 0.6298], ["O", 0.0204, 0.4949, 0.5972], ["Sr", 0.4775, 0.8736, 0.9371], ["O", 0.2767, 0.6886, 0.9066], ["Y", 0.3879, 0.7797, 0.6907], ["O", 0.8193, 0.1826, 0.7645], ["Y", 0.5844, 0.0583, 0.7441], ["Y", 0.9694, 0.1937, 0.623], ["Sr", 0.1274, 0.3019, 0.8734], ["O", 0.4944, 0.4998, 0.598], ["O", 0.4917, 0.0385, 0.9677], ["Y", 0.5584, 0.3552, 0.7938], ["O", 0.3396, 0.6666, 0.9665], ["O", 0.7063, 0.2274, 0.7096], ["Sr", 0.572, 0.6825, 0.7438], ["O", 0.8157, 0.8847, 0.8445], ["O", 0.9724, 0.201, 0.7057], ["Y", 0.8478, 0.3, 0.8016], ["O", 0.5325, 0.9903, 0.6585], ["O", 0.3631, 0.9149, 0.725], ["O", 0.1657, 0.3123, 0.9648], ["O", 0.4916, 0.2941, 0.6508], ["Sr", 0.0121, 0.0237, 0.8115], ["Sr", 0.0181, 0.7664, 0.692], ["Sr", 0.3835, 0.2924, 0.9425], ["O", 0.0236, 0.5077, 0.9652], ["Y", 0.8641, 0.5222, 0.6196], ["O", 0.9745, 0.5539, 0.7257], ["O", 0.3218, 0.1929, 0.8026], ["O", 0.4757, 0.6853, 0.6588], ["O", 0.1167, 0.1963, 0.7652], ["Sr", 0.2579, 0.3997, 0.8034], ["O", 0.4956, 0.5014, 0.9665], ["Sr", 0.1491, 0.1487, 0.6857], ["Sr", 0.2763, 0.9425, 0.6322], ["O", 0.4878, 0.8701, 0.7757], ["O", 0.1842, 0.6901, 0.6684], ["Sr", 0.6526, 0.6706, 0.9325], ["O", 0.5053, 0.006, 0.5995], ["Y", 0.0192, 0.834, 0.9397], ["O", 0.8246, 0.8673, 0.7751], ["O", 0.1899, 0.8832, 0.7798], ["Sr", 0.838, 0.4137, 0.9337], ["Sr", 0.0069, 0.4337, 0.6843], ["O", 0.1801, 0.845, 0.9665], ["O", 0.833, 0.672, 0.596], ["Y", 0.347, 0.322, 0.6221], ["Y", 0.5644, 0.852, 0.6255], ["O", 0.7879, 0.4614, 0.7788], ["O", 0.0127, 0.0013, 0.967], ["O", 0.1704, 0.3363, 0.5966], ["Y", 0.2766, 0.7502, 0.7585], ["O", 0.0306, 0.0124, 0.9082], ["O", 0.3548, 0.4595, 0.9095], ["O", 0.1687, 0.32, 0.6515], ["Y", 0.8986, 0.8519, 0.6272], ["Y", 0.6099, 0.193, 0.6309], ["O", 0.3219, 0.6205, 0.7265], ["O", 0.8312, 0.179, 0.9657], ["O", 0.6712, 0.8481, 0.9646], ["O", 0.6186, 0.8355, 0.8995], ["Y", 0.9621, 0.1339, 0.939], ["Sr", 0.9355, 0.721, 0.764], ["O", 0.6715, 0.934, 0.719], ["O", 0.6918, 0.5773, 0.7188], ["O", 0.3359, 0.1524, 0.5976]]}, "structure_after_r2scan": {"lattice_angstrom": [[9.228, 5.328, 0.0], [-9.228, 5.328, 0.0], [0.0, 0.0, 48.688]], "sites_fractional": [["Si", 0.0056, 0.4978, 0.5628], ["Si", 0.1586, 0.8262, 0.5643], ["Si", 0.0014, 0.0039, 0.5632], ["Si", 0.1669, 0.3317, 0.5627], ["Si", 0.3401, 0.6721, 0.5631], ["Si", 0.3326, 0.1597, 0.563], ["Si", 0.4987, 0.4988, 0.5641], ["Si", 0.6748, 0.8321, 0.5624], ["Si", 0.5002, 0.9978, 0.5641], ["Si", 0.6669, 0.3333, 0.5628], ["Si", 0.8326, 0.6658, 0.5619], ["Si", 0.8269, 0.1647, 0.5624], ["C", 0.1692, 0.6662, 0.5504], ["C", 0.3309, 0.9931, 0.551], ["C", 0.1694, 0.1665, 0.5501], ["C", 0.3333, 0.5008, 0.5506], ["C", 0.5068, 0.8359, 0.5504], ["C", 0.4991, 0.3315, 0.5508], ["C", 0.6652, 0.6623, 0.5497], ["C", 0.8352, 0.002, 0.5497], ["C", 0.6626, 0.1657, 0.5499], ["C", 0.8365, 0.4992, 0.5505], ["C", 0.9982, 0.8346, 0.5502], ["C", 0.9989, 0.3296, 0.5501], ["Si", 0.1672, 0.6667, 0.5115], ["Si", 0.3328, 0.9983, 0.5118], ["Si", 0.1671, 0.1665, 0.5113], ["Si", 0.3333, 0.5002, 0.5116], ["Si", 0.5014, 0.8342, 0.5114], ["Si", 0.4997, 0.333, 0.5116], ["Si", 0.6659, 0.6655, 0.5111], ["Si", 0.8338, 0.0004, 0.5112], ["Si", 0.6653, 0.1661, 0.5112], ["Si", 0.834, 0.4997, 0.5113], ["Si", 0.9998, 0.834, 0.5114], ["Si", 0.9998, 0.3326, 0.5113], ["C", 0.1667, 0.5, 0.4983], ["C", 0.3333, 0.8333, 0.4983], ["C", 0.1667, 1.0, 0.4983], ["C", 0.3333, 0.3333, 0.4983], ["C", 0.5, 0.6667, 0.4983], ["C", 0.5, 0.1667, 0.4983], ["C", 0.6667, 0.5, 0.4983], ["C", 0.8333, 0.8333, 0.4983], ["C", 0.6667, 1.0, 0.4983], ["C", 0.8333, 0.3333, 0.4983], ["C", 0.0, 0.6667, 0.4983], ["C", 0.0, 0.1667, 0.4983], ["Si", 0.1667, 0.5, 0.4594], ["Si", 0.3333, 0.8333, 0.4594], ["Si", 0.1667, 1.0, 0.4594], ["Si", 0.3333, 0.3333, 0.4594], ["Si", 0.5, 0.6667, 0.4594], ["Si", 0.5, 0.1667, 0.4594], ["Si", 0.6667, 0.5, 0.4594], ["Si", 0.8333, 0.8333, 0.4594], ["Si", 0.6667, 1.0, 0.4594], ["Si", 0.8333, 0.3333, 0.4594], ["Si", 0.0, 0.6667, 0.4594], ["Si", 0.0, 0.1667, 0.4594], ["C", 0.1667, 0.6667, 0.4465], ["C", 0.3333, 0.0, 0.4465], ["C", 0.1667, 0.1667, 0.4465], ["C", 0.3333, 0.5, 0.4465], ["C", 0.5, 0.8333, 0.4465], ["C", 0.5, 0.3333, 0.4465], ["C", 0.6667, 0.6667, 0.4465], ["C", 0.8333, 0.0, 0.4465], ["C", 0.6667, 0.1667, 0.4465], ["C", 0.8333, 0.5, 0.4465], ["C", 0.0, 0.8333, 0.4465], ["C", 0.0, 0.3333, 0.4465], ["Si", 0.1667, 0.6667, 0.4077], ["Si", 0.3333, 0.0, 0.4077], ["Si", 0.1667, 0.1667, 0.4077], ["Si", 0.3333, 0.5, 0.4077], ["Si", 0.5, 0.8333, 0.4077], ["Si", 0.5, 0.3333, 0.4077], ["Si", 0.6667, 0.6667, 0.4077], ["Si", 0.8333, 0.0, 0.4077], ["Si", 0.6667, 0.1667, 0.4077], ["Si", 0.8333, 0.5, 0.4077], ["Si", 0.0, 0.8333, 0.4077], ["Si", 0.0, 0.3333, 0.4077], ["C", 1.0, 0.5, 0.3949], ["C", 0.1667, 0.8333, 0.3949], ["C", 0.0, 0.0, 0.3949], ["C", 0.1667, 0.3333, 0.3949], ["C", 0.3333, 0.6667, 0.3949], ["C", 0.3333, 0.1667, 0.3949], ["C", 0.5, 0.5, 0.3949], ["C", 0.6667, 0.8333, 0.3949], ["C", 0.5, 1.0, 0.3949], ["C", 0.6667, 0.3333, 0.3949], ["C", 0.8333, 0.6667, 0.3949], ["C", 0.8333, 0.1667, 0.3949], ["Si", 1.0, 0.5, 0.356], ["Si", 0.1667, 0.8333, 0.356], ["Si", 0.0, 0.0, 0.356], ["Si", 0.1667, 0.3333, 0.356], ["Si", 0.3333, 0.6667, 0.356], ["Si", 0.3333, 0.1667, 0.356], ["Si", 0.5, 0.5, 0.356], ["Si", 0.6667, 0.8333, 0.356], ["Si", 0.5, 1.0, 0.356], ["Si", 0.6667, 0.3333, 0.356], ["Si", 0.8333, 0.6667, 0.356], ["Si", 0.8333, 0.1667, 0.356], ["C", 0.1667, 0.6667, 0.343], ["C", 0.3333, 0.0, 0.343], ["C", 0.1667, 0.1667, 0.343], ["C", 0.3333, 0.5, 0.343], ["C", 0.5, 0.8333, 0.343], ["C", 0.5, 0.3333, 0.343], ["C", 0.6667, 0.6667, 0.343], ["C", 0.8333, 0.0, 0.343], ["C", 0.6667, 0.1667, 0.343], ["C", 0.8333, 0.5, 0.343], ["C", 0.0, 0.8333, 0.343], ["C", 0.0, 0.3333, 0.343], ["H", 0.1667, 0.6667, 0.3211], ["H", 0.3333, 0.0, 0.3211], ["H", 0.1667, 0.1667, 0.3211], ["H", 0.3333, 0.5, 0.3211], ["H", 0.5, 0.8333, 0.3211], ["H", 0.5, 0.3333, 0.3211], ["H", 0.6667, 0.6667, 0.3211], ["H", 0.8333, 0.0, 0.3211], ["H", 0.6667, 0.1667, 0.3211], ["H", 0.8333, 0.5, 0.3211], ["H", 0.0, 0.8333, 0.3211], ["H", 0.0, 0.3333, 0.3211], ["Si", 0.0012, 0.5015, 0.9986], ["Si", 0.1678, 0.8326, 0.9987], ["Si", 0.0004, 0.9963, 1.0], ["Si", 0.1641, 0.3308, 1.0], ["Si", 0.3318, 0.6639, 0.9989], ["Si", 0.333, 0.1648, 0.0096], ["Si", 0.4963, 0.5026, 0.9998], ["Si", 0.6698, 0.8405, 0.9972], ["Si", 0.5021, 0.0069, 0.9983], ["Si", 0.6603, 0.3318, 0.9981], ["Si", 0.8302, 0.6653, 0.9994], ["Si", 0.8307, 0.1728, 0.0], ["C", 0.1672, 0.6676, 0.0122], ["C", 0.3323, 0.9978, 0.0134], ["C", 0.1646, 0.1644, 0.0134], ["C", 0.3299, 0.4981, 0.0131], ["C", 0.5002, 0.8354, 0.0108], ["C", 0.4982, 0.3355, 0.0134], ["C", 0.6653, 0.6697, 0.0118], ["C", 0.8358, 0.004, 0.0118], ["C", 0.6647, 0.1695, 0.013], ["C", 0.831, 0.4985, 0.0115], ["C", 0.9998, 0.8312, 0.0125], ["C", 0.0006, 0.3354, 0.0127], ["Si", 0.1663, 0.6664, 0.0511], ["Si", 0.3331, 0.9983, 0.0526], ["Si", 0.1654, 0.1663, 0.0529], ["Si", 0.3325, 0.5003, 0.0515], ["Si", 0.5007, 0.8338, 0.0505], ["Si", 0.5007, 0.3344, 0.0527], ["Si", 0.6662, 0.668, 0.0509], ["Si", 0.8331, 0.9999, 0.051], ["Si", 0.6668, 0.1673, 0.0513], ["Si", 0.8333, 0.4992, 0.0508], ["Si", 0.9995, 0.8321, 0.0513], ["Si", 0.0003, 0.3346, 0.0514], ["C", 0.1667, 0.5, 0.0645], ["C", 0.3333, 0.8333, 0.0645], ["C", 0.1667, 1.0, 0.0645], ["C", 0.3333, 0.3333, 0.0645], ["C", 0.5, 0.6667, 0.0645], ["C", 0.5, 0.1667, 0.0645], ["C", 0.6667, 0.5, 0.0645], ["C", 0.8333, 0.8333, 0.0645], ["C", 0.6667, 1.0, 0.0645], ["C", 0.8333, 0.3333, 0.0645], ["C", 0.0, 0.6667, 0.0645], ["C", 0.0, 0.1667, 0.0645], ["Si", 0.1667, 0.5, 0.1034], ["Si", 0.3333, 0.8333, 0.1034], ["Si", 0.1667, 1.0, 0.1034], ["Si", 0.3333, 0.3333, 0.1034], ["Si", 0.5, 0.6667, 0.1034], ["Si", 0.5, 0.1667, 0.1034], ["Si", 0.6667, 0.5, 0.1034], ["Si", 0.8333, 0.8333, 0.1034], ["Si", 0.6667, 1.0, 0.1034], ["Si", 0.8333, 0.3333, 0.1034], ["Si", 0.0, 0.6667, 0.1034], ["Si", 0.0, 0.1667, 0.1034], ["C", 0.1667, 0.6667, 0.1164], ["C", 0.3333, 0.0, 0.1164], ["C", 0.1667, 0.1667, 0.1164], ["C", 0.3333, 0.5, 0.1164], ["C", 0.5, 0.8333, 0.1164], ["C", 0.5, 0.3333, 0.1164], ["C", 0.6667, 0.6667, 0.1164], ["C", 0.8333, 0.0, 0.1164], ["C", 0.6667, 0.1667, 0.1164], ["C", 0.8333, 0.5, 0.1164], ["C", 0.0, 0.8333, 0.1164], ["C", 0.0, 0.3333, 0.1164], ["Si", 0.1667, 0.6667, 0.1552], ["Si", 0.3333, 0.0, 0.1552], ["Si", 0.1667, 0.1667, 0.1552], ["Si", 0.3333, 0.5, 0.1552], ["Si", 0.5, 0.8333, 0.1552], ["Si", 0.5, 0.3333, 0.1552], ["Si", 0.6667, 0.6667, 0.1552], ["Si", 0.8333, 0.0, 0.1552], ["Si", 0.6667, 0.1667, 0.1552], ["Si", 0.8333, 0.5, 0.1552], ["Si", 0.0, 0.8333, 0.1552], ["Si", 0.0, 0.3333, 0.1552], ["C", 1.0, 0.5, 0.168], ["C", 0.1667, 0.8333, 0.168], ["C", 0.0, 0.0, 0.168], ["C", 0.1667, 0.3333, 0.168], ["C", 0.3333, 0.6667, 0.168], ["C", 0.3333, 0.1667, 0.168], ["C", 0.5, 0.5, 0.168], ["C", 0.6667, 0.8333, 0.168], ["C", 0.5, 1.0, 0.168], ["C", 0.6667, 0.3333, 0.168], ["C", 0.8333, 0.6667, 0.168], ["C", 0.8333, 0.1667, 0.168], ["Si", 1.0, 0.5, 0.2069], ["Si", 0.1667, 0.8333, 0.2069], ["Si", 0.0, 0.0, 0.2069], ["Si", 0.1667, 0.3333, 0.2069], ["Si", 0.3333, 0.6667, 0.2069], ["Si", 0.3333, 0.1667, 0.2069], ["Si", 0.5, 0.5, 0.2069], ["Si", 0.6667, 0.8333, 0.2069], ["Si", 0.5, 1.0, 0.2069], ["Si", 0.6667, 0.3333, 0.2069], ["Si", 0.8333, 0.6667, 0.2069], ["Si", 0.8333, 0.1667, 0.2069], ["C", 0.1667, 0.6667, 0.2198], ["C", 0.3333, 0.0, 0.2198], ["C", 0.1667, 0.1667, 0.2198], ["C", 0.3333, 0.5, 0.2198], ["C", 0.5, 0.8333, 0.2198], ["C", 0.5, 0.3333, 0.2198], ["C", 0.6667, 0.6667, 0.2198], ["C", 0.8333, 0.0, 0.2198], ["C", 0.6667, 0.1667, 0.2198], ["C", 0.8333, 0.5, 0.2198], ["C", 0.0, 0.8333, 0.2198], ["C", 0.0, 0.3333, 0.2198], ["H", 0.1667, 0.6667, 0.2418], ["H", 0.3333, 0.0, 0.2418], ["H", 0.1667, 0.1667, 0.2418], ["H", 0.3333, 0.5, 0.2418], ["H", 0.5, 0.8333, 0.2418], ["H", 0.5, 0.3333, 0.2418], ["H", 0.6667, 0.6667, 0.2418], ["H", 0.8333, 0.0, 0.2418], ["H", 0.6667, 0.1667, 0.2418], ["H", 0.8333, 0.5, 0.2418], ["H", 0.0, 0.8333, 0.2418], ["H", 0.0, 0.3333, 0.2418], ["Y", 0.7335, 0.0502, 0.6831], ["O", 0.8358, 0.2722, 0.6508], ["O", 0.674, 0.3386, 0.5971], ["O", 0.1314, 0.8074, 0.5972], ["Y", 0.1661, 0.4706, 0.937], ["O", 0.8979, 0.1426, 0.8328], ["Y", 0.8648, 0.9644, 0.7424], ["Y", 0.2117, 0.0129, 0.7587], ["O", 0.633, 0.3321, 0.9655], ["O", 0.8078, 0.1634, 0.5958], ["O", 0.1138, 0.4767, 0.7855], ["O", 0.0678, 0.8281, 0.845], ["Y", 0.3654, 0.6089, 0.8797], ["O", 0.5788, 0.1457, 0.8198], ["Sr", 0.3176, 0.9448, 0.8239], ["O", 0.8065, 0.9678, 0.6468], ["Sr", 0.0089, 0.3114, 0.7472], ["O", 0.3627, 0.6944, 0.5966], ["O", 0.8526, 0.6423, 0.9084], ["O", 0.4623, 0.1552, 0.7546], ["Sr", 0.1469, 0.602, 0.8282], ["O", 0.8307, 0.6712, 0.9658], ["O", 0.2189, 0.4438, 0.8479], ["Y", 0.902, 0.789, 0.8738], ["O", 0.9632, 0.2699, 0.9152], ["O", 0.0248, 0.8978, 0.7283], ["Sr", 0.56, 0.7063, 0.807], ["O", 0.4679, 0.4627, 0.7886], ["O", 0.6988, 0.8297, 0.5956], ["Sr", 0.5898, 0.5206, 0.6712], ["O", 0.0814, 0.9305, 0.6565], ["Sr", 0.6567, 0.9463, 0.8601], ["O", 0.4079, 0.7692, 0.8426], ["Y", 0.6989, 0.3492, 0.7321], ["O", 0.8288, 0.6315, 0.6534], ["O", 0.0016, 0.0183, 0.5972], ["Sr", 0.2101, 0.5339, 0.6274], ["O", 0.0137, 0.4924, 0.5968], ["Sr", 0.4192, 0.8401, 0.9354], ["O", 0.2278, 0.6404, 0.9059], ["Y", 0.376, 0.7444, 0.6886], ["O", 0.7694, 0.0993, 0.7663], ["Y", 0.5424, 0.987, 0.7434], ["Y", 0.9625, 0.1743, 0.6237], ["Sr", 0.0765, 0.2386, 0.8761], ["O", 0.4888, 0.4926, 0.5977], ["O", 0.493, 0.0234, 0.966], ["Y", 0.513, 0.2819, 0.7925], ["O", 0.3248, 0.6455, 0.9656], ["O", 0.665, 0.1604, 0.712], ["Sr", 0.5217, 0.6124, 0.7429], ["O", 0.7553, 0.8032, 0.8443], ["O", 0.9455, 0.1458, 0.7073], ["Y", 0.7877, 0.2163, 0.8029], ["O", 0.5215, 0.9629, 0.6571], ["O", 0.3217, 0.8546, 0.7241], ["O", 0.1599, 0.3059, 0.9665], ["O", 0.4914, 0.2747, 0.6491], ["Sr", 0.9549, 0.9511, 0.8115], ["Sr", 0.0111, 0.7321, 0.6899], ["Sr", 0.3522, 0.275, 0.9454], ["O", 0.0096, 0.5021, 0.965], ["Y", 0.8549, 0.5111, 0.6197], ["O", 0.9439, 0.4956, 0.727], ["O", 0.2795, 0.124, 0.8019], ["O", 0.4591, 0.6539, 0.6565], ["O", 0.0644, 0.1167, 0.7666], ["Sr", 0.2147, 0.3242, 0.8034], ["O", 0.4857, 0.4917, 0.9668], ["Sr", 0.136, 0.1182, 0.6863], ["Sr", 0.2791, 0.9415, 0.6308], ["O", 0.446, 0.7765, 0.7702], ["O", 0.1707, 0.6573, 0.6671], ["Sr", 0.6348, 0.6564, 0.9336], ["O", 0.5038, 0.9968, 0.5986], ["Y", 0.0012, 0.8096, 0.9396], ["O", 0.7774, 0.792, 0.7741], ["O", 0.1505, 0.8067, 0.7797], ["Sr", 0.8162, 0.3894, 0.9347], ["Sr", 0.037, 0.4081, 0.6856], ["O", 0.1774, 0.8412, 0.9652], ["O", 0.8301, 0.6614, 0.5957], ["Y", 0.346, 0.3133, 0.6219], ["Y", 0.5511, 0.827, 0.6241], ["O", 0.7469, 0.3833, 0.7788], ["O", 0.0147, 0.9968, 0.966], ["O", 0.1643, 0.3258, 0.5968], ["Y", 0.23, 0.6727, 0.7542], ["O", 0.9702, 0.9598, 0.9069], ["O", 0.312, 0.4146, 0.9094], ["O", 0.1611, 0.2978, 0.6529], ["Y", 0.8957, 0.8383, 0.6266], ["Y", 0.6172, 0.1761, 0.6295], ["O", 0.2777, 0.5554, 0.7204], ["O", 0.8276, 0.1862, 0.9669], ["O", 0.6867, 0.8598, 0.9633], ["O", 0.5635, 0.7885, 0.8998], ["Y", 0.894, 0.073, 0.941], ["Sr", 0.8933, 0.6509, 0.7629], ["O", 0.6314, 0.8722, 0.7158], ["O", 0.6501, 0.5124, 0.7193], ["O", 0.33, 0.1467, 0.5969]]}, "definitions": "The barrier for holes is the channel's valence edge less the insulator's, and that for electrons is the insulator's conduction edge less the channel's. By our own rule, the glass's valence edge passes over one filled level for every 20 anions, which in oxides usually puts it 0.2 to 0.7 eV under the highest, and with nitrogen can put it further. Its conduction edge passes over up to as many empty levels that are spread over fewer than ten atoms.", "run_times": ["r²SCAN and HSE06 on the channel's crystal (8 atoms): 8 s on 16 vCPUs (Intel Xeon).", "melt, quench and vibrations of the glass with PET-MAD, 6 runs (99 atoms): 1,031 to 2,502 s each on 4 vCPUs (AMD EPYC).", "r²SCAN relaxation of the glass in the DFT code, 6 runs (99 atoms): 324 to 626 s each on 16 vCPUs (AMD EPYC, Intel Xeon).", "levels of the glass in the DFT code, once with HSE06 and twice with dielectric-dependent PBE0, 6 runs (99 atoms): 222 to 485 s each on 16 vCPUs (AMD EPYC, Intel Xeon).", "melt and quench of the insulator on the channel with PET-MAD, 10 runs (270 atoms): 1,021 to 1,315 s each on 16 vCPUs (AMD EPYC).", "r²SCAN relaxation of the stack in the DFT code, 10 runs (366 atoms): 287 to 1,108 s each on 16 vCPUs (Intel Xeon)."]}